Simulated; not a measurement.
{"formula": "K2RhAgH6", "space_group": "P-3m1", "property": "refractive index and optical absorption", "method": {"name": "r²SCAN by independent particles, moved to HSE06's gap, without excitons, local fields, phonons or spin–orbit coupling", "program": "dft", "known_error": "In our tests on 54 crystals with direct gaps over 1.2 eV, it missed the refractive index measured below the gap by 3% on average, while Abbe numbers were about a quarter too high, and absorption near the edge was often only half the measured."}, "notes": ["If this gap lies between the filled and the empty d levels of Rh, excitations within that shell can absorb light far below it.", "The onsets share the error of HSE06's gap. In our tests on 13 compounds of Ru, Rh or Os without moments, to which it gave under 2.3 eV, HSE06's gap was always wider than the measured one, by 0.35 eV on average.", "The remaining notes are on the crystal's structure and ground state.", "The gap in r²SCAN is typically 20 to 30% too narrow, by our tests."], "values": {"refractive_index_at_long_wavelengths": 1.91, "electronic_permittivity": 3.64, "refractive_index_at_589_nm": 1.99, "refractive_index_at_589_nm_by_polarisation": {"across c": 1.86, "along c": 2.24}, "birefringence_at_long_wavelengths": 0.292, "birefringence_at_589_nm": 0.38, "abbe_number": 14, "onset_of_direct_absorption_at_1_per_μm_eV": 3.5, "onset_above_band_gap_eV": 0.33, "onset_of_direct_absorption_at_10_per_μm_eV": 3.74, "direct_absorption_at_589_nm_per_μm": 0, "efficiency_of_an_ideal_solar_cell_0.5_μm_thick_by_direct_absorption_percent": 1.7}, "structure": {"cell": {"a": 5.718, "c": 5.306}, "sites": [["K", "2d", "1/3", "2/3", 0.2126], ["Rh", "1a", 0, 0, 0], ["Ag", "1b", 0, 0, 0.5], ["H", "6i", 0.1385, 0.8615, 0.82]], "relaxed_in": "r²SCAN", "starting_structure": "a calculated one from the Alexandria database"}, "ground_state": {"method": "r²SCAN", "program": "dft", "energy_above_hull_meV_per_atom": 14, "magnetic_order": "none"}, "notes_on_the_results": {"notes": ["Every transition is moved up by 0.72 eV, which makes the least direct gap 3.17 eV, as in HSE06. That is also its band gap.", "The transition across r²SCAN's least direct gap, at L, is weak: its Kane energy 2|p|²/m is 0.10 eV, as a mean over polarisations (0.14 across c and 0.00 along c). The first transition at that point whose mean Kane energy is 1 eV or more lies 0.57 eV higher.", "Direct absorption that is under 1 per μm, but can still matter in a thick piece, begins at the least direct gap of 3.17 eV.", "Some polarisation reaches 1 per μm at 3.31 eV, and at 3.70 eV all of them do, a spread of 0.38 eV. By axis, it is first reached at 3.31 eV across c and 3.70 eV along c.", "Up to 10 eV, the mean ε₂, smoothed by 0.1 eV, has peaks of 3.5 at 4.5 eV, 3.9 at 6.1 eV and 6.2 at 7.1 eV.", "Sunlight (AM1.5G) offers 1.1 mA/cm² above the band gap of 3.17 eV, of which a film 500 nm thick on a mirror, with no reflection at its front, absorbs 0.7. With only the radiative loss of a perfect absorber with that gap, a film's efficiency would be 1.7%."]}, "run_times": {"this_property": ["HSE06 single point with band energies (10 atoms, 80 k-points, bands at 4 k-points): 9 s on 16 vCPUs (AMD EPYC).", "r²SCAN single point with independent-particle optics (10 atoms, 150 k-points, 67 bands, k·p interpolation between the k-points): 36 s on 4 vCPUs (Intel Xeon).", "r²SCAN single point with independent-particle optics (10 atoms, 150 k-points, 1 k-point for the optics, 21 empty bands): 12 s on 4 vCPUs (Intel Xeon).", "Together these used 5.6 vCPU-minutes."]}}